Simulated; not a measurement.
{"material": "amorphous SiO₂/largely crystalline HfO₂ with an oxide layer of 75% Ag and 25% Be", "family": "dipole layers between amorphous silica and largely crystalline hafnia", "design": {"dopant": "Be", "codopant": "Ag", "share": 75}, "added_cations_1e14_per_cm2": {"Ag": 5.44, "Be": 1.81}, "method": "Learned potentials made this structure. NEP89 quenched the two films, and PET-MAD relaxed them, and then, with every mass set to 25 u, melted the middle of the stack at 5000 K, held it at 3200 K for 4.5 ps, cooled it to 1400 K in 9 ps and then to 100 K, and relaxed it. r²SCAN at 500 eV (PAW, Γ point, dipole correction) then relaxed it for up to 12 steps, towards 0.12 eV/Å. Atoms tagged 0 stayed where the potentials put them, and those tagged 2 moved as one body. The undoped stacks' and crystalline oxides' values were calculated beforehand in the DFT code, with the same PAW files. A threshold shift is the vacuum step of a blank, which is the same stack with a layer of HfO₂, less this stack's.", "check_against_measurements": "This method missed its check: for six elements, differences between mean shifts were 0.32 V off, where 0.25 was allowed and predicting no change gives 0.44. That supports a large change's direction, and not its size. The other quantities are unchecked. No measured shift was compared for Ag. No measured shift was compared for Be.", "limits": "There is no silicon channel, gate metal or fixed charge, and the layer was put at the interface by hand. The potentials have no explicit long-range electrostatics. PET-MAD's energies favour large dipoles more than r²SCAN's do, so it probably exaggerates differences between layers. The slab's free faces can set its gap. The melt's height is fixed by an assumed volume for each oxide, which the added thickness mostly repeats.", "note": "This is one small glass. Its step scatters from glass to glass by 0.6 to 1.2 V, depending on the layer, so only the mean of many is a prediction. A state's shares are as the DFT code divides it among the atoms, and another division would give other shares.", "zero_of_the_shifts": "The blank only adds HfO₂ to HfO₂, which should shift nothing, yet its vacuum step lies 0.26 ± 0.05 V from that of the stack with no layer, for an unknown cause. So the zero of these shifts is unsure by about that much, and those from the blank were mostly more negative than the measured ones.", "threshold_shift_of_all_cells_V": {"mean": -0.872, "standard_error": 0.078, "cells": 122, "mean_from_the_stack_with_no_layer": -0.612}, "r2SCAN": {"vacuum_step_hafnia_less_silica_eV": 0.868, "slab_gap_eV": 1.806, "highest_filled_state_shares": {"Si": 0.0, "O": 0.5, "Hf": 0.03, "Be": 0.0, "Ag": 0.47}, "lowest_empty_state_shares": {"Si": 0.1, "O": 0.47, "Hf": 0.0, "Be": 0.0, "Ag": 0.43}, "threshold_shift_V": -3.173, "largest_force_left_eV_per_angstrom": 0.514, "dopants": {"Ag": {"effective_coordination_number": 2.96, "oxygen_bond_angstrom": 2.26, "share_of_its_oxygens_on_Si": 0.53, "share_of_its_oxygens_on_Hf": 0.47}, "Be": {"effective_coordination_number": 3.27, "oxygen_bond_angstrom": 1.573, "share_of_its_oxygens_on_Si": 0.29, "share_of_its_oxygens_on_Hf": 0.86}}, "Si_O_Si_bridges": 42, "oxygens_on_one_Si": 12, "O_O_bonds": 0}, "structure_from_the_learned_potentials": {"cell_angstrom": [10.5, 10.5, 28.0], "elements": "Si O Si Si Si O O Si O O Si O O O O O Si O Si O O O O Si O Si Si O O O O Si O O O Si Si Si O O O Si Si Si Si O Si O O O O O O Si O O Si O O O O O O O O O Si O O Si O O Hf Hf O O O O Hf O Hf O O O O O O O Hf O O O O Hf Hf O O O Hf Hf O O Hf Hf O O O Hf O O O O O O O Hf Hf O Hf O O O O O O O O Hf O Hf O Hf Hf O O Hf O Hf O Hf O Hf Hf O Be Ag O Ag Ag Be O Ag O Ag O Ag O", "tags": "0001010000011000011101010110001101000011101101101010110000110100111010112122212111221112112122221221222122112211222122111122111212112112212211111111111111111", "positions_angstrom": [[4.517, 4.554, 6.081], [3.075, 4.313, 6.774], [4.161, 9.939, 6.098], [8.588, 5.305, 11.76], [8.043, 7.101, 6.164], [4.21, 0.596, 10.16], [4.951, 3.144, 5.424], [3.866, 0.668, 8.579], [1.1, 3.578, 8.441], [8.564, 9.489, 8.529], [5.426, 1.963, 6.441], [7.376, 0.65, 10.441], [0.037, 1.853, 12.377], [9.339, 2.092, 8.169], [1.422, 2.11, 6.334], [8.844, 5.83, 5.567], [1.598, 0.598, 6.914], [10.34, 2.715, 14.974], [3.376, 0.59, 11.591], [8.108, 8.729, 11.102], [9.036, 8.365, 6.226], [4.479, 4.032, 10.978], [6.899, 2.22, 7.007], [7.743, 8.152, 12.583], [2.257, 0.732, 8.393], [5.643, 5.196, 10.949], [8.457, 10.039, 10.138], [7.51, 6.721, 7.661], [4.508, 1.939, 7.795], [8.569, 0.456, 6.272], [9.462, 5.814, 10.532], [0.334, 0.363, 11.782], [5.689, 4.797, 7.188], [4.011, 4.308, 13.576], [2.621, 10.382, 5.878], [6.006, 6.187, 7.96], [9.541, 4.578, 6.282], [8.461, 1.982, 6.788], [5.11, 6.307, 11.941], [5.788, 5.933, 9.516], [9.962, 0.018, 10.458], [9.264, 9.726, 7.062], [3.446, 3.594, 12.278], [2.824, 8.604, 13.008], [1.624, 3.633, 6.888], [1.813, 3.833, 11.955], [9.341, 1.537, 15.474], [5.227, 0.574, 5.626], [7.135, 4.573, 11.327], [0.638, 4.596, 6.023], [0.297, 8.166, 19.23], [5.017, 7.252, 7.239], [8.453, 8.689, 13.897], [5.283, 7.035, 13.358], [9.304, 4.631, 7.916], [4.519, 5.859, 5.09], [5.155, 7.275, 5.613], [0.322, 10.137, 7.107], [8.07, 6.551, 12.642], [1.836, 0.454, 11.202], [6.736, 7.377, 5.229], [0.052, 9.817, 12.932], [4.384, 8.617, 5.191], [4.37, 9.854, 7.737], [3.812, 7.517, 13.894], [10.018, 3.301, 10.382], [0.228, 3.359, 11.858], [8.979, 3.137, 5.766], [4.982, 4.261, 16.186], [10.008, 3.449, 8.801], [3.691, 1.991, 12.325], [9.652, 4.361, 12.647], [3.755, 3.075, 21.39], [2.221, 6.99, 15.496], [8.999, 1.664, 20.905], [3.758, 1.703, 22.864], [2.008, 4.193, 21.088], [3.412, 6.551, 17.094], [0.257, 3.079, 21.385], [5.862, 10.112, 18.372], [5.216, 1.404, 18.689], [3.727, 8.144, 19.238], [5.504, 1.665, 20.904], [3.753, 6.963, 22.835], [1.265, 8.1, 16.873], [8.739, 2.259, 16.875], [7.329, 8.002, 19.292], [2.01, 9.45, 21.076], [5.652, 8.212, 18.424], [6.885, 5.633, 17.587], [7.256, 4.524, 22.909], [3.462, 0.549, 18.304], [3.752, 4.521, 22.91], [0.259, 8.333, 21.356], [5.504, 5.671, 22.474], [9.004, 4.19, 21.093], [1.874, 8.782, 14.336], [3.762, 9.759, 22.894], [9.009, 0.409, 22.482], [2.055, 7.211, 18.689], [5.504, 4.191, 21.098], [0.258, 4.523, 22.903], [7.259, 8.33, 21.36], [9.94, 9.258, 17.776], [0.255, 6.963, 22.828], [5.501, 6.918, 20.882], [9.008, 7.984, 16.405], [3.226, 4.425, 17.267], [5.513, 9.448, 21.079], [2.008, 6.923, 20.878], [5.879, 6.05, 14.491], [2.297, 7.93, 11.706], [7.253, 1.705, 22.866], [0.26, 9.761, 22.894], [0.258, 1.704, 22.855], [7.421, 6.715, 16.032], [3.76, 8.331, 21.358], [7.253, 6.963, 22.837], [7.054, 3.65, 17.025], [1.955, 4.987, 15.636], [0.192, 2.994, 19.28], [0.397, 0.491, 18.439], [9.0, 6.92, 20.879], [7.262, 9.76, 22.9], [6.172, 8.328, 12.982], [3.784, 3.068, 19.076], [10.105, 4.793, 17.343], [2.007, 5.671, 22.467], [6.057, 8.07, 16.464], [7.253, 3.077, 21.391], [8.183, 4.784, 15.488], [10.274, 8.792, 14.659], [9.006, 5.671, 22.469], [1.828, 5.238, 18.605], [7.342, 2.861, 19.044], [5.511, 0.409, 22.483], [2.012, 1.667, 20.903], [10.281, 4.674, 15.431], [9.008, 9.448, 21.077], [2.011, 0.409, 22.48], [8.451, 10.371, 18.326], [1.997, 1.674, 18.764], [9.087, 1.644, 18.807], [5.882, 2.062, 16.976], [4.939, 4.733, 14.735], [6.854, 10.298, 16.029], [8.021, 1.242, 14.612], [8.876, 6.035, 18.861], [6.112, 2.378, 10.227], [0.708, 4.113, 18.214], [0.254, 6.695, 14.711], [0.656, 6.871, 11.216], [10.049, 0.018, 15.827], [7.627, 1.046, 12.581], [1.778, 3.026, 17.309], [9.364, 7.35, 9.07], [3.736, 9.913, 12.639]]}, "structure_after_r2SCAN": {"cell_angstrom": [10.5, 10.5, 28.0], "elements": "Si O Si Si Si O O Si O O Si O O O O O Si O Si O O O O Si O Si Si O O O O Si O O O Si Si Si O O O Si Si Si Si O Si O O O O O O Si O O Si O O O O O O O O O Si O O Si O O Hf Hf O O O O Hf O Hf O O O O O O O Hf O O O O Hf Hf O O O Hf Hf O O Hf Hf O O O Hf O O O O O O O Hf Hf O Hf O O O O O O O O Hf O Hf O Hf Hf O O Hf O Hf O Hf O Hf Hf O Be Ag O Ag Ag Be O Ag O Ag O Ag O", "tags": "0001010000011000011101010110001101000011101101101010110000110100111010112122212111221112112122221221222122112211222122111122111212112112212211111111111111111", "positions_angstrom": [[4.517, 4.554, 6.081], [3.075, 4.313, 6.774], [4.161, 9.939, 6.098], [8.591, 5.399, 11.711], [8.043, 7.101, 6.164], [4.186, 0.665, 10.153], [4.951, 3.144, 5.424], [3.866, 0.668, 8.579], [1.1, 3.578, 8.441], [8.564, 9.489, 8.529], [5.426, 1.963, 6.441], [7.355, 0.712, 10.314], [0.036, 1.956, 12.382], [9.339, 2.092, 8.169], [1.422, 2.11, 6.334], [8.844, 5.83, 5.567], [1.598, 0.598, 6.914], [10.29, 2.986, 14.836], [3.357, 0.697, 11.588], [8.196, 8.858, 11.144], [9.036, 8.365, 6.226], [4.474, 4.134, 10.962], [6.899, 2.22, 7.007], [7.823, 8.26, 12.618], [2.257, 0.732, 8.393], [5.639, 5.293, 10.956], [8.484, 10.124, 10.132], [7.51, 6.721, 7.661], [4.508, 1.939, 7.795], [8.569, 0.456, 6.272], [9.48, 5.852, 10.465], [0.283, 0.447, 11.832], [5.689, 4.797, 7.188], [4.018, 4.45, 13.526], [2.621, 10.382, 5.878], [6.006, 6.187, 7.96], [9.541, 4.578, 6.282], [8.461, 1.982, 6.788], [5.103, 6.484, 11.84], [5.798, 5.963, 9.499], [9.973, 0.14, 10.445], [9.264, 9.726, 7.062], [3.428, 3.717, 12.261], [2.818, 8.763, 12.914], [1.624, 3.633, 6.888], [1.798, 3.949, 11.919], [9.208, 1.882, 15.348], [5.227, 0.574, 5.626], [7.129, 4.671, 11.322], [0.638, 4.596, 6.023], [0.362, 8.729, 19.041], [5.017, 7.252, 7.239], [8.462, 8.643, 14.026], [5.298, 7.224, 13.253], [9.304, 4.631, 7.916], [4.519, 5.859, 5.09], [5.155, 7.275, 5.613], [0.322, 10.137, 7.107], [8.105, 6.667, 12.554], [1.808, 0.495, 11.286], [6.736, 7.377, 5.229], [-0.137, 9.964, 12.99], [4.384, 8.617, 5.191], [4.37, 9.854, 7.737], [3.812, 7.676, 13.757], [10.01, 3.342, 10.378], [0.218, 3.45, 11.861], [8.979, 3.137, 5.766], [5.012, 4.579, 16.103], [10.008, 3.449, 8.801], [3.667, 2.112, 12.282], [9.65, 4.48, 12.603], [3.884, 3.651, 21.176], [2.274, 7.209, 15.367], [9.127, 2.24, 20.691], [3.886, 2.279, 22.651], [2.137, 4.769, 20.874], [3.514, 6.889, 16.924], [0.385, 3.654, 21.172], [5.674, 10.223, 17.905], [5.289, 1.52, 18.602], [3.851, 8.524, 19.008], [5.633, 2.24, 20.69], [3.882, 7.538, 22.622], [1.293, 8.369, 16.63], [8.606, 2.728, 16.66], [7.605, 8.704, 18.949], [2.139, 10.026, 20.862], [5.75, 8.299, 18.167], [6.816, 6.246, 17.487], [7.385, 5.099, 22.695], [3.441, 0.908, 18.321], [3.881, 5.096, 22.697], [0.388, 8.909, 21.143], [5.633, 6.247, 22.26], [9.133, 4.766, 20.88], [1.865, 9.009, 14.2], [3.89, 10.335, 22.681], [9.138, 0.984, 22.268], [2.091, 7.71, 18.469], [5.632, 4.767, 20.885], [0.387, 5.099, 22.689], [7.387, 8.905, 21.147], [9.267, 9.703, 18.122], [0.384, 7.539, 22.614], [5.63, 7.494, 20.668], [9.008, 8.411, 16.512], [3.297, 4.736, 17.25], [5.642, 10.023, 20.866], [2.137, 7.498, 20.664], [5.905, 6.232, 14.347], [2.269, 8.091, 11.61], [7.382, 2.281, 22.652], [0.389, 10.336, 22.681], [0.387, 2.28, 22.642], [7.533, 7.156, 15.79], [3.889, 8.906, 21.144], [7.382, 7.539, 22.623], [6.988, 4.178, 16.975], [1.957, 5.256, 15.506], [0.334, 3.503, 19.133], [0.181, 0.929, 18.386], [9.129, 7.495, 20.665], [7.391, 10.336, 22.686], [6.237, 8.488, 12.901], [3.863, 3.53, 18.9], [10.121, 5.11, 17.223], [2.136, 6.247, 22.253], [6.065, 8.378, 16.162], [7.382, 3.653, 21.178], [8.179, 5.197, 15.446], [10.321, 9.055, 14.875], [9.134, 6.247, 22.255], [1.848, 5.717, 18.411], [7.534, 3.684, 18.919], [5.64, 0.985, 22.27], [2.14, 2.242, 20.689], [10.309, 4.959, 15.33], [9.137, 10.024, 20.863], [2.14, 0.985, 22.267], [8.059, 11.231, 18.506], [1.909, 1.997, 18.616], [9.117, 2.358, 18.604], [5.93, 2.472, 17.074], [4.961, 4.969, 14.642], [6.636, 10.715, 15.778], [7.892, 1.62, 14.438], [8.995, 6.378, 18.73], [6.052, 2.424, 10.394], [0.801, 4.563, 18.056], [0.178, 6.955, 14.658], [0.672, 6.954, 11.179], [9.788, 0.382, 15.834], [7.613, 1.21, 12.451], [1.816, 3.378, 17.179], [9.383, 7.438, 9.104], [3.809, 10.018, 12.575]]}, "run_times": ["melt and quench of 2 cells with the learned potential PET-MAD, 64 runs (157 atoms): 2,013 to 5,368 s each on 4 vCPUs (AMD EPYC, Intel Xeon).", "r²SCAN relaxation, 124 runs (157 atoms): 107 to 749 s each on 16 vCPUs (AMD EPYC, Intel Xeon).", "HSE06 single point, 4 runs (157 atoms): 592 to 692 s each on 16 vCPUs (AMD EPYC)."]}